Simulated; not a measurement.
{"what": "Modifying a surface, as before an etch: OH replaced by Br, on hydroxylated wurtzite ZnO(0001), with 5.6 bridging OH per nm²", "coverage": "4 exchanges in the cell, which is 3.7 per nm², or 1/3 for each (1×1) cell of the unreconstructed face", "series": "The coverage changes, through 1, 2, 4 and 6 in the cell.", "method": "Plane-wave PAW DFT in our DFT code, with a smooth cutoff centred on 570 eV, a Γ-centred 2×2 mesh, a dipole correction, and Gaussian smearing of 0.02 eV, extrapolated to zero. Slabs and gases were relaxed in r²SCAN+rVV10. RPBE, rev-vdW-DF2 and HSE06 are single points on the r²SCAN+rVV10 structures and lattice, and of those only rev-vdW-DF2 has dispersion. The cell keeps the untreated lattice, so a modified layer can be strained. Energies have no zero-point, thermal or spin–orbit terms, and none is a barrier. Each slab's energy had a search for lower electronic states, spin-polarised ones included (a lighter one in HSE06). Each gas is the lowest of a few shapes, in each functional's own lowest spin, which needn't be the measured ground state.", "starting_surface": "Zn₄₈H₁₂O₅₄, over 108.1 Å². The slab was cut from the bulk crystal, with 4 bilayers, of which the lowest 2 are held. It has one OH for every two top Zn, at places that were sought with the learned potential PET-MAD and ranked in r²SCAN+rVV10. Its back has H on half of the O, which fills its bands. The slab is undoped, so the field of the crystal's spontaneous polarisation isn't screened by carriers.", "search": "Basin hopping with short anneals, on the learned potentials PET-MAD-XS and PET-MAD-S (1.6), which have no spin, tried 8,323 structures, with the added atoms on the surface, in its bonds and beneath it. The lowest structures at a lower coverage (repeated at other sites) and with other added elements were also tried here, first on a learned potential. The surface's own atoms could move, but none was added or lost beyond the exchange, which fixes only the net composition. A structure didn't count if a molecule had come off (but for a hydride that hydrogen bonds hold), if two like added atoms had bonded, if one lay among the held atoms, or if it stood over 6 Å above the starting top. DFT calculated 16 of them and relaxed 14, with PET-MAD-S choosing the optimiser's steps. The lowest in this cell needn't be the real surface's form, nor one that it can reach.", "known_errors": "This surface's values haven't been checked against measurements. On elemental metals, r²SCAN+rVV10 overbound 14 measured adatoms by a mean 12% of their bonds (0.41 eV), and RPBE erred by 5%. Against nine measured enthalpies of reactions among main-group gases, the bare electronic energies were off by a mean 2% (0.16 eV) in r²SCAN+rVV10, 8% in RPBE, 5% in rev-vdW-DF2 and 2% in HSE06. Against four of tungsten's fluorides, which also lack spin–orbit coupling, r²SCAN+rVV10 overbound by a mean 7% (0.9 eV). Removal energies haven't been checked against measurements, and aren't etch rates. They can jump by several eV between coverages, with how well the hole heals. Of about 1,600 whose remaining atoms another calculation also reached, a fifth were over 10% lower with the rest in its lowest known form. RPBE's removal energies can be far below the others'. In one test each on Si, TiN and HfO₂, relaxing the slabs in RPBE at its own volume raised them by 1, 5 and 19% (up to 0.65 eV), which closed under a fifth of that difference. A second search, twice as hard and from another seed, ended over 0.05 eV a cell above or below the first in 3 of 78 plain overlayers, and in 33 of 76 rebuilt layers. Those 33 differed by a median 3% of the mean reaction energy (0.04 eV), and four by over 10%. On the same structures and one k-point, VASP differed from our DFT code by a mean 0.7% in both 173 reaction energies (0.01 eV) and 100 removal energies (0.03 eV).", "lowest_structure_in_r²SCAN+rVV10": "The added atoms lie on the surface, and break none of its back bonds.", "reaction_energies_eV (negative is downhill)": [{"reaction": "OH(surface) + HBr(g) → Br(surface) + H₂O(g)", "mean_from_the_starting_surface": {"r²SCAN+rVV10": -1.29, "RPBE": -1.18, "rev-vdW-DF2": -1.23, "HSE06": -1.29}, "methods_on_its_sign": "they agree", "mean_from_2_to_4_in_the_cell": {"r²SCAN+rVV10": -1.2, "RPBE": -1.09, "rev-vdW-DF2": -1.15, "HSE06": -1.18}}, {"reaction": "OH(surface) + 1/2 Br₂(g) → Br(surface) + 1/2 O₂(g) + 1/2 H₂(g)", "mean_from_the_starting_surface": {"r²SCAN+rVV10": 0.67, "RPBE": 0.7, "rev-vdW-DF2": 0.75, "HSE06": 0.78}, "methods_on_its_sign": "they agree"}], "taking_off_an_atom": {"about": "The energy to take one atom of the surface into the gas, alone or with ligands from within 5 Å. PET-MAD-S ranked up to 12 unlike atoms that have enough within that reach, mostly with only their own and the nearest others, and DFT relaxed what the easiest of those left behind. That had no further search, so each value is an upper bound on its reaction's energy in this cell. A lone atom was taken from a modified site. Bonds and moves are net changes, since a like atom can drop into the hole. Only these products were tried.", "from_this_surface": [{"leaves_as": "ZnBr₂(g)", "its_unpaired_electrons_in_r²SCAN+rVV10": 0, "energy_eV": {"r²SCAN+rVV10": 4.25, "RPBE": 2.37, "rev-vdW-DF2": 3.68, "HSE06": 3.22}, "methods_on_the_sign": "they agree", "bonds_cut": {"Zn–O": 3, "Zn–Br": 4}, "its_ligands": "It had 1 of its 2 ligands, and took 1 from other atoms.", "atoms_tried": 7, "largest_move_of_the_rest_Å": 0.36}]}, "the_modified_layer": {"about": "All in r²SCAN+rVV10, as means over each group. For the surface's own atoms, two numbers are the values before and after the modification. Bonds are judged by distance. A back bond joins two of the starting surface's atoms, other than H and terminal groups, and counts as broken once it's 25% longer or another atom has gone into it. ICOHP (more negative for a stronger covalent bond, and not a bond energy) and the bond order ICOBI come from our DFT code's own, still provisional projection, and compare only between bonds of the same elements. Bader's charges are left out where their basins are in doubt. Löwdin's depend on the projection, and show only trends.", "added_atoms": [{"atoms": "3 Br, bonded to 2 Zn", "height_over_those_Å": 2.03, "Bader_charge_e": -0.59, "Löwdin_charge_e": -0.57, "Br–Zn": {"length_Å": 2.564, "ICOHP_eV": -1.36, "ICOBI": 0.24}}, {"atoms": "1 Br, bonded to 3 Zn", "height_over_those_Å": 1.99, "Bader_charge_e": -0.6, "Löwdin_charge_e": -0.59, "Br–Zn": {"length_Å": 2.735, "range_Å": [2.46, 2.87], "ICOHP_eV": -1.0, "ICOBI": 0.18}}], "lowest_and_highest_added_atom_over_the_starting_top_Å": [-0.25, -0.18], "mean_distance_to_the_nearest_like_added_atom_Å": {"Br": 4.78}, "the_surface's_atoms": [{"atoms": "9 Zn, bonded to 1 Br of the added atoms", "rise_Å": 0.02, "Bader_charge_e": [1.3, 1.25], "change_of_Löwdin_charge_e": -0.03, "back_bonds_an_atom": {"before": 4.3, "kept": 3.2, "lost_in_the_exchange": 1.1}, "kept_back_bonds": {"to": "O", "length_Å": [1.98, 1.98], "ICOHP_eV": [-1.98, -1.96], "ICOBI": [0.257, 0.255]}}], "broken_back_bonds_in_the_cell": 0}, "levels_eV": {"about": "The edges are the highest filled and lowest empty levels on the mesh, from the vacuum over the top face. The whole slab's are often states of its untreated back, so the upper half's take only levels with a third or more of their weight above about the starting slab's middle, and can jump by 1 eV or more as a level crosses that share. They are a thin slab's, which may be surface states, and aren't the bulk's ionisation energy or electron affinity.", "edges": {"r²SCAN+rVV10": {"before": {"whole_slab": [-4.23, -2.66], "upper_half": [-4.23, -2.66]}, "after": {"whole_slab": [-6.61, -4.88], "upper_half": [-6.61, -4.88]}}, "HSE06": {"before": {"whole_slab": [-5.0, -2.15], "upper_half": [-5.0, -2.15]}, "after": {"whole_slab": [-7.51, -4.5], "upper_half": [-7.51, -4.5]}}}, "rise_of_the_vacuum_level_over_the_held_atoms'_potential": {"r²SCAN+rVV10": 2.35, "RPBE": 2.24, "rev-vdW-DF2": 2.18, "HSE06": 2.49}}, "other_structures": {"others_that_r²SCAN+rVV10_relaxed_to_within_0.01_to_0.2_eV_a_cell": 5, "some_with_other_sites_or_bonds (which needn't be the next lowest)": [{"r²SCAN+rVV10_energy_above_this_one_eV_a_cell": 0.06, "added_atoms": "3 Br bonded to 2 Zn; 1 Br bonded to 3 Zn. Broken bonds of the surface's own: 2. New ones: 2."}]}, "structure": {"about": "Relaxed in r²SCAN+rVV10, in Cartesian Å, and without its 78 deepest atoms.", "cell": [[11.174, 0.0, 0.0], [-5.587, 9.677, 0.0], [0.0, 0.0, 31.0]], "added": ["Br 2.36 8.03 13.48", "Br 5.21 2.78 13.41", "Br -0.37 3.60 13.41", "Br -2.34 8.03 13.40"], "others": ["H 10.98 0.09 13.64", "H 5.39 6.28 13.64", "O 11.03 0.02 12.69", "O 5.44 6.36 12.69", "Zn 6.31 8.03 11.64", "Zn 3.72 9.63 11.52", "Zn 3.72 6.43 11.52", "Zn 0.72 1.44 11.48", "Zn 6.31 4.94 11.48", "Zn 1.01 8.03 11.42", "Zn 0.79 4.71 11.40", "Zn 6.37 1.67 11.40", "Zn 3.68 3.09 11.37", "Zn 9.27 3.29 11.37", "Zn -1.95 9.50 11.35", "Zn -1.95 6.56 11.35", "O 7.36 3.32 10.92", "O 1.77 3.06 10.92", "O 1.81 6.28 10.88", "O 7.40 0.10 10.88", "O -3.80 9.59 10.79", "O 7.37 6.47 10.79", "O 10.06 1.65 10.72", "O 4.48 4.73 10.72", "O -1.05 4.94 10.72", "O 4.53 1.44 10.71", "O -0.80 8.03 10.71", "O 4.50 8.03 10.69"]}, "run_times": ["r²SCAN+rVV10 relaxation of the starting surface in our DFT code, with other functionals' single points (114 atoms): 723 s on 16 vCPUs (AMD EPYC).", "r²SCAN+rVV10 relaxations of a gas in our DFT code, with other functionals' single points, 6 runs (2 to 3 atoms): 29 to 800 s each on 8 vCPUs (AMD EPYC).", "r²SCAN+rVV10 relaxations with the treatment undone, in our DFT code (114 atoms): 236 s on 16 vCPUs (Intel Xeon).", "HSE06 single points in our DFT code, from r²SCAN+rVV10's states, 2 runs (110 to 114 atoms): 49 to 55 s each on one H200.", "basin hopping on the learned potentials PET-MAD-XS and PET-MAD-S (1.6), 2 runs (110 atoms): 1,404 to 2,007 s each on 16 vCPUs (AMD EPYC).", "r²SCAN+rVV10 relaxations of a coverage's candidates in our DFT code, with other functionals' single points (110 atoms): 1,359 s on 16 vCPUs (AMD EPYC).", "relaxations with a learned potential, and not DFT, 2 runs (110 atoms): 1 s each on one shared H100.", "r²SCAN+rVV10 relaxations of the surfaces that products leave behind, in our DFT code, with other functionals' single points (107 atoms): 958 s on 16 vCPUs (AMD EPYC)."]}